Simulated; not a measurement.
{"formula": "SrAgAs", "space_group": "P-62m", "property": "phonon spectrum", "method": {"name": "harmonic phonons by finite displacements in r²SCAN", "program": "The DFT code for the forces and phonopy 4.13 for the interpolation, with our own scripts for the force constants and sums", "known_error": "In our tests on crystals that r²SCAN makes metals without moments, the entropy at 298 K was typically 2% from the measured one and at worst 13% too low (13 crystals), the highest optical frequency at Γ, without any longitudinal shift, typically 4% and at worst 14% (14), and the zone's boundary wasn't tested."}, "notes": ["The force constants are from frozen waves at 4 distinct wavevectors, on a superlattice that is at least 8 Å across.", "The electrons are smeared by 0.15 eV, which weakens any anomaly that comes from the Fermi surface.", "On a superlattice under 10 Å across the displacements may be off by 5% or more, since it has few of the long waves on which they rest.", "The sums over the modes are given whether or not the crystal survives to each temperature, and leave out anharmonicity, thermal expansion and the electrons' part.", "The k-points can move a metal's low modes far: in our tests a denser mesh raised one by half in one metal, and made a large imaginary one real in another.", "An instability that the Fermi surface causes between the calculated wavevectors could be missed, as could a weak one to a uniform strain.", "The Debye temperature is that of a Debye spectrum with the same mean frequency, and can lie far from the usual one, which rests on the sound waves.", "The dispersion's lines are in the reciprocal axes of the conventional cell, and run from Γ up to the wave that doubles the primitive cell. A point with * is interpolated, which is least sure for the lowest branches, and can make a real mode imaginary. On a superlattice under 10 Å across, a low mode with * can be off by half or more, as one was in our test of HfVGe."], "caution": "Some of these results are doubtful; see the notes after them.", "structure": {"cell": {"a": 7.446, "c": 4.469}, "sites": [["Sr", "3f", 0.4148, 0, 0], ["Ag", "3g", 0.755, 0, 0.5], ["As", "1a", 0, 0, 0], ["As", "2d", "1/3", "2/3", 0.5]], "relaxed_in": "r²SCAN", "starting_structure": "a calculated one from the Open Quantum Materials Database"}, "values": {"has_imaginary_modes": false, "highest_frequency_cm-1": 179, "optical_frequencies_at_gamma_cm-1": [63, 63, 67, 67, 67, 78, 80, 80, 81, 99, 113, 113, 113, 113, 123, 138, 148, 148, 153, 153, 166, 166, 166, 168], "frequencies_at_zone_boundary_cm-1": {"M": [47, 47, 51, 55, 59, 65, 65, 70, 77, 85, 90, 90, 92, 99, 101, 110, 113, 114, 145, 152, 152, 159, 159, 160, 164, 177, 177], "L": [50, 55, 58, 59, 60, 62, 65, 66, 72, 76, 99, 100, 115, 117, 120, 121, 127, 131, 134, 136, 154, 159, 160, 161, 166, 169, 174], "A": [57, 57, 60, 61, 61, 65, 65, 71, 79, 96, 96, 98, 98, 110, 119, 119, 121, 129, 130, 130, 158, 158, 160, 166, 166, 168, 178]}, "dispersion_cm-1": {"(ζ, 0, 0)": {"ζ = 0": [0, 0, 0, 63, 63, 67, 67, 67, 78, 80, 80, 81, 99, 113, 113, 113, 113, 123, 138, 148, 148, 153, 153, 166, 166, 166, 168], "ζ = 1/4*": [28, 31, 45, 59, 61, 64, 66, 70, 80, 82, 83, 86, 98, 99, 106, 106, 114, 128, 145, 147, 151, 156, 161, 164, 164, 164, 175], "ζ = 1/2": [47, 47, 51, 55, 59, 65, 65, 70, 77, 85, 90, 90, 92, 99, 101, 110, 113, 114, 145, 152, 152, 159, 159, 160, 164, 177, 177]}, "(ζ, ζ, 0)": {"ζ = 0": [0, 0, 0, 63, 63, 67, 67, 67, 78, 80, 80, 81, 99, 113, 113, 113, 113, 123, 138, 148, 148, 153, 153, 166, 166, 166, 168], "ζ = 1/3*": [47, 47, 55, 57, 57, 59, 69, 69, 86, 86, 88, 88, 93, 93, 95, 114, 120, 120, 129, 154, 156, 156, 159, 159, 167, 178, 178], "ζ = 1/2": [47, 47, 51, 55, 59, 65, 65, 70, 77, 85, 90, 90, 92, 99, 101, 110, 113, 114, 145, 152, 152, 159, 159, 160, 164, 177, 177]}, "(0, 0, ζ)": {"ζ = 0": [0, 0, 0, 63, 63, 67, 67, 67, 78, 80, 80, 81, 99, 113, 113, 113, 113, 123, 138, 148, 148, 153, 153, 166, 166, 166, 168], "ζ = 1/4*": [43, 43, 63, 63, 63, 64, 64, 66, 69, 87, 87, 102, 104, 104, 113, 114, 114, 131, 135, 143, 143, 158, 158, 164, 164, 171, 173], "ζ = 1/2": [57, 57, 60, 61, 61, 65, 65, 71, 79, 96, 96, 98, 98, 110, 119, 119, 121, 129, 130, 130, 158, 158, 160, 166, 166, 168, 178]}}, "density_of_states": {"bin_width_cm-1": 10, "percent_of_modes": [0, 0, 0, 1, 3, 10, 15, 4, 5, 6, 9, 6, 4, 6, 5, 8, 10, 6]}, "mean_frequency_cm-1": 108, "mean_frequency_by_element_cm-1": {"Sr": 122, "Ag": 68, "As": 133}, "debye_temperature_of_the_mean_frequency_K": 207, "widest_gap_cm-1": 0, "zero_point_energy_meV_per_atom": 20.1, "vibrational_free_energy_meV_per_atom": {"50 K": 19, "100 K": 12, "200 K": -16, "298 K": -56, "600 K": -222, "1000 K": -503}, "vibrational_entropy_J_per_K_mol_atoms": {"50 K": 7.2, "100 K": 18.7, "200 K": 34.1, "298 K": 43.7, "600 K": 60.9, "1000 K": 73.6}, "isochoric_heat_capacity_J_per_K_mol_atoms": {"50 K": 12.5, "100 K": 20.2, "200 K": 23.6, "298 K": 24.3, "600 K": 24.8, "1000 K": 24.9}, "isochoric_specific_heat_at_298_K_J_per_g_K": 0.27, "mean_on_site_force_constant_N_per_m": {"Sr": 84, "Ag": 32, "As": 84}, "rms_displacement_along_one_axis_at_298_K_Å": {"Sr": 0.093, "Ag": 0.133, "As": 0.093}, "rms_displacement_along_one_axis_at_0_K_Å": {"Sr": 0.042, "Ag": 0.05, "As": 0.043}, "rms_displacement_by_axis_at_298_K_Å": {"Sr": {"c": 0.094, "perpendicular to c": 0.093}, "Ag": {"c": 0.134, "perpendicular to c": 0.133}, "As": {"c": 0.094, "perpendicular to c": 0.092}}}, "measured": ["Measured on SrAgAs (P63/mmc): Debye temperature 220 K (single crystal, calorimetric, low-temperature Cp/T fit with T^3 and T^5 terms)."], "ground_state": {"method": "r²SCAN", "program": "dft", "energy_above_hull_meV_per_atom": 48, "magnetic_order": "none"}, "notes_on_the_results": {"notes": ["The zone's boundary is listed only where a wave doubles the cell. The softest mode there has 52% of its kinetic energy on Ag, 30% on Sr and 17% on As, and moves the atoms mostly perpendicular to c. Ag moves furthest.", "The spectrum has no gap wider than 6 cm⁻¹.", "It's calculated as a metal, without LO–TO splitting, so if the real crystal has a gap, the top of each band of modes may be too low.", "The remaining notes are on the crystal's structure and ground state.", "The crystal lies 48 meV per atom above another structure of this formula, a measured one (COD 7209311) in space group P6_3/mmc.", "The ground state's bands, in r²SCAN, touch or overlap only slightly, and that functional can close a real gap."]}, "run_times": {"this_property": ["r²SCAN single point (9 atoms, 360 k-points): 66 s on 4 vCPUs (Intel Xeon).", "r²SCAN single point, 28 runs: from 13 s (9 atoms, 360 k-points) to 2.4 min (18 atoms, 180 k-points) on 16 vCPUs, summing to 36 min.", "phonopy, phonon spectrum and thermal properties from given force constants (9 atoms): 3 s on 4 vCPUs (AMD EPYC).", "phonopy, phonon density of states from given force constants (9 atoms): 3 s on 4 vCPUs (AMD EPYC).", "phonopy, phonon dispersion from given force constants (9 atoms): 2 s on 4 vCPUs (Intel Xeon).", "Together these used 9.8 vCPU-hours."]}}